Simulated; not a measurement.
{"formula": "In2GeS", "space_group": "I-42d", "property": "second-order optical susceptibility", "method": {"name": "r²SCAN perturbation theory to third order, for the electrons at low frequency with the ions held, on the structure from r²SCAN+rVV10", "program": "The DFT code, with our own scripts for the figures over directions", "known_error": "The error of these figures isn't known, since our tests against measurement counted no such run."}, "notes": ["The response has local fields but no excitons, and keeps r²SCAN's own gap, which is about 0.4 eV on its k-mesh, though a mesh can miss the band edges.", "A direction in square brackets is a lattice vector's."], "caution": "Some of these results are doubtful; see the notes after them.", "structure": {"cell": {"a": 5.979, "c": 12.264}, "sites": [["In", "8d", 0.2425, 0.25, 0.125], ["Ge", "4a", 0, 0, 0], ["S", "4b", 0, 0, 0.5]], "relaxed_in": "r²SCAN+rVV10", "starting_structure": "a calculated one from the Alexandria database"}, "values": {"powder_d_pm_per_V": null, "largest_d_with_pump_and_harmonic_polarised_alike_pm_per_V": null}, "ground_state": {"method": "r²SCAN+rVV10", "program": "dft", "energy_above_hull_meV_per_atom": 33, "magnetic_order": "none"}, "notes_on_the_results": {"notes": ["This run failed a check, so its figures are only in these notes, as calculated, and aren't given as values. In r²SCAN+rVV10 the least direct gap is only 0.40 eV, under our limit of 0.7 eV, below which a response of third order depends strongly on the gap, and may not be converged.", "d = χ⁽²⁾/2 in pm/V, with x, y and z along a, b and c: d₁₄ = −196, and symmetry gives the rest.", "Kurtz and Perry's root mean square over orientations, as for a powder, is 166 pm/V. With the pump and its harmonic polarised alike, d reaches 226 pm/V, along [221].", "The electrons' refractive index at low frequency is 3.368 for light polarised across c and 3.612 along it. Miller's ratio, the powder's d over the cube of the mean susceptibility of 10.9, is 0.128 pm/V. The run bounds its own numerical error at 0.59 pm/V in an entry of d.", "The remaining notes are on the crystal's structure and ground state.", "In r²SCAN+rVV10, a gap as narrow as this crystal's is often half the real one, or less."]}, "run_times": {"this_property": ["r²SCAN DFPT Raman tensors and χ⁽²⁾ with their ground state (8 atoms, 4×4×4 k-mesh, 7×7×7 k-mesh for the density and further k-points of its own for the field's response): 12 min on 16 vCPUs (AMD EPYC)."]}}